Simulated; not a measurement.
{"formula": "Mg3ZnO4", "space_group": "P4/mmm", "property": "Bader charges", "method": {"name": "r²SCAN, with Bader's analysis of the density", "program": "our DFT code", "known_error": "In our tests on over 100 crystals, our DFT code's and VASP's mean charges of an element differed by 0.01 e in the median, and by about 0.3 e at most, in perchlorates, where our DFT code's match a calculation with all the electrons."}, "notes": ["Sites are numbered by element in the order of the structure's list, and are given only where an element's atoms differ by 0.05 e or more.", "A Bader charge is not an oxidation state: in a salt it's usually smaller, and in an alloy it also counts how the atoms share the space.", "Our own script averages the atoms' charges, and gives any maximum of the density on a bond between two like atoms of a non-metal or metalloid to those atoms.", "The remaining notes are on the crystal's structure and ground state.", "The gap in r²SCAN is typically 20 to 30% too narrow, by our tests."], "structure": {"cell": {"a": 2.987, "c": 8.439}, "sites": [["Mg", "1a", 0, 0, 0], ["Mg", "2h", 0.5, 0.5, 0.2505], ["Zn", "1b", 0, 0, 0.5], ["O", "1c", 0.5, 0.5, 0], ["O", "1d", 0.5, 0.5, 0.5], ["O", "2g", 0, 0, 0.2476]], "relaxed_in": "r²SCAN", "starting_structure": "a calculated one from the Alexandria database"}, "values": {"mean_charges_e": {"Mg": 1.75, "Zn": 1.31, "O": -1.64}, "charges_of_unlike_sites_e": {"O1": -1.74, "O2": -1.47, "O3": -1.67}, "mean_basin_volumes_Å3": {"Mg": 4.5, "Zn": 8.4, "O": 13.4}}, "ground_state": {"method": "r²SCAN", "program": "our DFT code", "energy_above_hull_meV_per_atom": 24, "magnetic_order": "none"}, "run_times": {"this_property": ["Our DFT code, r²SCAN single point with Bader charges (8 atoms, 486 k-points): 7 s on 4 vCPUs (AMD EPYC)."]}}